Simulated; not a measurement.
{"reaction": "[Pb(C₂H₃O₂)(H₂O)₃]⁺ + C₂H₃O₂⁻ ⇌ [Pb(C₂H₃O₂)₂(H₂O)] + 2 H₂O", "what": "Binding of C₂H₃O₂⁻, to give Pb(II) with 2 × acetate, at a net charge of 0", "ligand": {"name": "acetate", "as_a_neutral_molecule": "C₂H₄O₂", "SMILES_without_its_movable_protons,_and_with_its_donors_numbered": "[O-:1]C(C)=[O:2]"}, "about": "An equilibrium in water at 25 °C and infinite dilution, of the sort that decides what wet etches, cleans and polishes dissolve and keep in solution. A complex here has one central atom, and is given in its lowest form found, with whatever number of bound waters that has. Ions and ligands are crossed to fill series, so many of these species would really precipitate, polymerise or react further, or form too slowly to be seen, and none of that is considered.", "series": ["Binding of C₂H₃O₂⁻, to give M(II) with 2 × acetate, at a net charge of 0", "Binding of L, with a charge of −1, to give Pb(II) with 2 × L, at a net charge of 0", "Binding of C₂H₃O₂⁻, to give Pb(II) with n × acetate, at a net charge of +2 − n"], "method": {"solvent": "There are two models of the water, both inside a continuum. The fuller one gives each solute 12 explicit outer waters, beyond any that are bound to its centre. The other has no outer waters. The continuum has no hydrogen bonds, and hydrates small or highly charged ions too weakly, so without outer waters a reaction that neutralises charge is often too favourable by many powers of ten.", "structures": "The learned potential OrbMol-v2, with a cheap continuum and corrections from DFT, searched the number of bound waters, the donors, the protons' places, the shape and the conformation. The lowest forms were then relaxed in B3LYP-D4 by PySCF, in C-PCM water with SMD's radii, with def2-SVP on H to F, def2-TZVP on heavier atoms (less the main groups' f functions), and diffuse functions on N, chalcogens and halogens. They were ranked by their free energy in ωB97M-V, the main method, less 8 kJ/mol for each bound water, which is our estimate of its gain from outer waters. The lowest was given outer waters, as were any close second and any likely form with one or two more bound waters, which may last only among outer ones. The lowest of those was then taken, by that method and the potential's vibrations, or by DFT's own where those were in doubt. It's used in every method. The model with no outer waters uses the form from which that cluster was begun, which needn't be its own lowest. Except under its clusters, a species is described below as it is with no outer waters.", "outer_waters": "The learned potential searched about 250 arrangements of the outer waters on that form, and B3LYP-D4 relaxed the whole of the likeliest cluster in which the solute keeps its protons and ligands. Its vibrations are from one-sided differences of DFT's forces, less the potential's estimate of their anharmonic error. A solute X has the chemical potential of X(H₂O)₁₂, less that of (H₂O)₁₂ at a twelfth of the liquid's concentration. One minimum so stands for the liquid's many arrangements. Bound waters may come off as it relaxes, which leaves more than 12 outer ones, and those further ones are subtracted at water's own chemical potential. The solute's conformation isn't searched again among the waters, so it may keep an inner hydrogen bond that they would really open. A free ligand, or an ion with only water's ligands, usually has the mean of two or three independent searches. Any CCSD(T) value with outer waters is ωB97M-V's, plus what CCSD(T) changes in the reaction without them, in which each proton is for this counted as H₃O⁺ less H₂O. There is none if a species has another form among the waters.", "free_energies": "All methods share the terms for nuclear motion: a rigid rotor with B3LYP-D4's unscaled harmonic vibrations, from differences of its forces, with Grimme's free-rotor entropy for modes under about 100 cm⁻¹. Small imaginary wavenumbers, which waters' nearly free turns often give, count as real. The terms include the spin's multiplicity and the symmetry number, which for a complex and its clusters is that of its donors on the nearest ideal polyhedron, halved if it's chiral and its ligand isn't. A linear complex has the whole molecule's, if that is larger. Other forms, conformers and orbital degeneracy aren't counted. Solutes are at 1 mol/L, and water is the pure liquid.", "energies": "Final energies are single points by PySCF, in the def2-TZVPD basis with density fitting, in SMD's continuum of water at 25 °C, with SMD18's radii for Br and I and at least 2 Å for each metal. Elements past Kr have def2's scalar-relativistic core potentials, and there is no other relativity, no spin–orbit coupling and no counterpoise correction. The second continuum is C-PCM, with 1.2 times the van der Waals radii (1.32 Å for H, and at least 2.4 Å for metals) and no surface tensions. The values in a vacuum are on the same structures. There most ions with two or more negative charges don't bind their last electrons, which only the basis holds in. CCSD(T) is a composite estimate of its basis limit in a vacuum, with ωB97M-V's solvation energy added: Hartree–Fock in quadruple zeta, MP2's correlation extrapolated from triple and quadruple zeta (both by PySCF), and Psi4's DLPNO-CCSD(T) less its local MP2 in triple zeta, with its normal cut-offs, but for a tight one on pairs and looser ones on triples. The bases are jun-cc-pV(n+d)Z for H, B to F and Al to Cl, cc-pwCVnZ for the d block, and aug-cc-pwCVnZ less its highest diffuse shell for the heavier p block, with core potentials from Cu on. The d block's outer cores and the heavier p block's d shells are correlated, and other cores are frozen. On 14 small reactions of ours, the local approximation was 0.014 eV (0.6% of their mean size) from canonical CCSD(T) on average, and at most 0.04 eV (3%), and bound every complex a little too weakly.", "water": "With outer waters, a water molecule's chemical potential is the step from (H₂O)₁₂ to (H₂O)₁₃, by the means of about 16 searches of each. Without them, it's that of one molecule in the continuum, at 55.34 mol/L.", "properties": "Charges, spins and Wiberg's bond orders are of ωB97M-V's orbitals in SMD, in intrinsic atomic orbitals that are built on the free atoms' Hartree–Fock orbitals. The frontier levels are that calculation's too, where the lowest empty one is often a diffuse state, and the dipole is about the centre of mass.", "tests": "Of 464 species that were searched again with twice the starts, 13 came out over 14 kJ/mol lower with outer waters, which is 2.5 powers of ten in a constant, and 13 as much higher. The largest fall was 25 kJ/mol. Of 925 searches of outer waters on ions that had several, 1 ended over 25 kJ/mol above their middle one, or the lower of two. Such a stray is left out, but wouldn't be noticed in a complex with a ligand, which nearly always has only one. In 189 reactions with no outer waters, ωB97M-V/def2-QZVPPD was 2.9 kJ/mol from the main method on average (4.2% of their free energies' mean size). In 189 reactions with no outer waters, ωB97M-V by Psi4 was 0.9 kJ/mol from the main method on average (1.3% of their free energies' mean size).", "runs": "The runs below include those on rival forms, whose warnings needn't apply to the forms that are used."}, "results": [{"model": "with 12 outer waters", "equation": "[Pb(C₂H₃O₂)(H₂O)₃]⁺ + C₂H₃O₂⁻ ⇌ [Pb(C₂H₃O₂)₂(H₂O)] + 2 H₂O", "known_error": "Against 553 binding constants that were measured, or follow from measured constants, ωB97M-V's values with 12 outer waters were 2.5 powers of ten off on average (50% of their mean size), with a mean error of +1.8. The other methods' average misses were: PBE0-D3(BJ) 3.3, r²SCAN-D4 2.9, CCSD(T) 2.5 (on 131). Between like-charged cases that differ only in the ion or the ligand, the 2741 changes were off by 67% of their measured mean size, and 92% of the 1754 of a power of ten or more had the right sign. Within one oxidation state, the 2708 changes were off by 67% of their measured mean size, and 92% of the 1736 of a power of ten or more had the right sign. The check of ωB97M-V, whose marks were 2 powers of ten, 50% and 85%, was missed. For the 270 with a ligand that we class, like this one, as binding by one donor, the mean error was +0.3, with a standard deviation of 1.9. For the 47 with this case's charges, the mean error was +0.0, with a standard deviation of 2.1. For the 24 with this ion, the mean error was +0.6, with a standard deviation of 2.6. For the 17 with this ligand, the mean error was +0.6, with a standard deviation of 1.3.", "scatter": "Independent searches of one solute's outer waters scatter by about 6 kJ/mol, which here is a standard deviation of about 1.5 in the value.", "log₁₀ K of binding": {"ωB97M-V": 2.3, "PBE0-D3(BJ)": 2.3, "r²SCAN-D4": 1.8, "CCSD(T)": 3.5}, "agreement": "The 4 methods agree in sign, and span 1.7, or 74% of ωB97M-V's value. They share the structures and the model of the water, whose errors aren't in that spread."}, {"model": "with no outer waters", "equation": "[Pb(C₂H₃O₂)(H₂O)₃]⁺ + C₂H₃O₂⁻ ⇌ [Pb(C₂H₃O₂)₂(H₂O)] + 2 H₂O", "known_error": "Against 553 binding constants that were measured, or follow from measured constants, ωB97M-V's values with no outer waters were 9.3 powers of ten off on average (185% of their mean size), with a mean error of +9.3. The other methods' average misses were: PBE0-D3(BJ) 10.0, r²SCAN-D4 10.1, LC-ωPBE-D3(BJ) 10.4, CCSD(T) 9.1 (on 188). Between like-charged cases that differ only in the ion or the ligand, the 2741 changes were off by 121% of their measured mean size, and 93% of the 1754 of a power of ten or more had the right sign. Within one oxidation state, the 2708 changes were off by 120% of their measured mean size, and 93% of the 1736 of a power of ten or more had the right sign. The check of ωB97M-V, whose marks were 2 powers of ten, 50% and 85%, was missed. For the 270 with a ligand that we class, like this one, as binding by one donor, the mean error was +6.9, with a standard deviation of 5.1. For the 47 with this case's charges, the mean error was +7.4, with a standard deviation of 4.2. For the 24 with this ion, the mean error was +7.2, with a standard deviation of 5.2. For the 17 with this ligand, the mean error was +5.8, with a standard deviation of 2.4.", "log₁₀ K of binding": {"ωB97M-V": 7.1, "PBE0-D3(BJ)": 7.0, "r²SCAN-D4": 7.6, "LC-ωPBE-D3(BJ)": 7.3, "CCSD(T)": 8.3}, "agreement": "The 5 methods agree in sign, and span 1.3, or 18% of ωB97M-V's value. They share the structures and the model of the water, whose errors aren't in that spread.", "in_another_continuum": {"ωB97M-V in C-PCM": 11.4}}], "free_energy's_parts_kJ_per_mol": {"ωB97M-V energy in a vacuum": -497.3, "ωB97M-V SMD solvation": 464.4, "B3LYP-D4 nuclear motion, with spin and symmetry": -7.8, "total with no outer waters": -40.7, "ωB97M-V change to the model with outer waters": 27.5, "total with 12 outer waters": -13.2}, "species": [{"species": "[Pb(C₂H₃O₂)(H₂O)₃]⁺", "spin": "singlet", "coordination_number": 5, "shape": "irregular, and nearest to square pyramidal", "opposite_each_other": ["H₂O and H₂O"], "bonds_to_the_centre": [{"donor": "carboxyl O of C₂H₃O₂", "B3LYP-D4_lengths_Å": [2.439, 2.615], "ωB97M-V_bond_orders": [0.3, 0.21]}, {"donor": "H₂O", "B3LYP-D4_lengths_Å": [2.581, 2.613, 2.62], "ωB97M-V_bond_orders": [0.22, 0.21, 0.21]}], "ωB97M-V_charges_e": {"Pb": 1.33, "C₂H₃O₂": -0.67, "H₂O, on average": 0.11}, "most_positive_proton": {"on": "O", "ωB97M-V_charge_e": 0.427, "B3LYP-D4_bond_length_Å": 0.972}, "ωB97M-V_levels_eV": {"highest filled": -10.162, "lowest empty": 0.586}, "ωB97M-V_dipole_D": 10.1, "ωB97M-V_SMD_solvation_energy_kJ_per_mol": -345.3, "CCSD_T1_diagnostic": 0.0148, "B3LYP-D4_zero_point_energy_kJ_per_mol": 315.4, "symmetry_number": 1, "searched": {"relaxations by the learned potential": 528, "constitutions ranked by DFT": 63, "forms that DFT began to relax": 12}, "other_forms": [{"form": "[Pb(C₂H₃O₂)(H₂O)₄]⁺", "spin": "singlet", "shape": "square pyramidal", "donors": {"carboxyl O of C₂H₃O₂": 1, "H₂O": 4}, "free_energy_above_it_with_no_outer_waters_kJ_per_mol": {"ωB97M-V": 15.4, "PBE0-D3(BJ)": 13.2, "r²SCAN-D4": 11.7, "LC-ωPBE-D3(BJ)": 18.6}}, {"form": "[Pb(C₂H₃O₂)(H₂O)₂]⁺", "spin": "singlet", "shape": "pyramidal, with the ion at the apex", "donors": {"carboxyl O of C₂H₃O₂": 2, "H₂O": 2}, "free_energy_above_it_with_no_outer_waters_kJ_per_mol": {"ωB97M-V": 1.4, "PBE0-D3(BJ)": 0.7, "r²SCAN-D4": 3.9, "LC-ωPBE-D3(BJ)": -1.3}}], "forms_compared_with_outer_waters": {"about": "Each is from its own search, and as DFT left it. Their free energies are by ωB97M-V and the learned potential's vibrations, and are unsure by about 10 kJ/mol. ", "forms": [{"form": "[Pb(C₂H₃O₂)(H₂O)₃]⁺", "spin": "singlet", "shape": "square pyramidal", "donors": {"carboxyl O of C₂H₃O₂": 2, "H₂O": 3}, "free_energy_kJ_per_mol": 0}, {"form": "[Pb(C₂H₃O₂)(H₂O)₄]⁺", "spin": "singlet", "shape": "square pyramidal", "donors": {"carboxyl O of C₂H₃O₂": 1, "H₂O": 4}, "free_energy_kJ_per_mol": 16}, {"form": "[Pb(C₂H₃O₂)(H₂O)₅]⁺", "spin": "singlet", "shape": "pentagonal pyramidal", "donors": {"carboxyl O of C₂H₃O₂": 1, "H₂O": 5}, "free_energy_kJ_per_mol": 18}]}, "its_clusters_with_outer_waters": [{"hydrogen_bonds_given_to_the_outer_waters": 6, "hydrogen_bonds_taken_from_them": 4, "ωB97M-V_charge_on_them_e": 0.24, "B3LYP-D4_bonds_to_the_centre_Å": {"carboxyl O of C₂H₃O₂": [2.413, 2.819], "H₂O": [2.53, 2.584, 2.6]}, "ωB97M-V_chemical_potential_less_that_with_no_outer_waters_kJ_per_mol": 4.8}]}, {"species": "C₂H₃O₂⁻", "spin": "singlet", "ωB97M-V_most_negative_donor's_charge_e": -0.8, "ωB97M-V_levels_eV": {"highest filled": -9.431, "lowest empty": 1.207}, "ωB97M-V_dipole_D": 5.56, "ωB97M-V_SMD_solvation_energy_kJ_per_mol": -301.2, "CCSD_T1_diagnostic": 0.0168, "B3LYP-D4_zero_point_energy_kJ_per_mol": 126.5, "symmetry_number": 1, "searched": {"relaxations by the learned potential": 132, "constitutions ranked by DFT": 1, "forms that DFT began to relax": 1}, "its_clusters_with_outer_waters": [{"hydrogen_bonds_given_to_the_outer_waters": 0, "hydrogen_bonds_taken_from_them": 5, "ωB97M-V_charge_on_them_e": -0.38, "ωB97M-V_chemical_potential_less_that_with_no_outer_waters_kJ_per_mol": -10.3}, {"hydrogen_bonds_given_to_the_outer_waters": 0, "hydrogen_bonds_taken_from_them": 6, "ωB97M-V_charge_on_them_e": -0.39, "ωB97M-V_chemical_potential_less_that_with_no_outer_waters_kJ_per_mol": -15.6}, {"hydrogen_bonds_given_to_the_outer_waters": 0, "hydrogen_bonds_taken_from_them": 5, "ωB97M-V_charge_on_them_e": -0.39, "ωB97M-V_chemical_potential_less_that_with_no_outer_waters_kJ_per_mol": -14.6}]}, {"species": "[Pb(C₂H₃O₂)₂(H₂O)]", "spin": "singlet", "coordination_number": 5, "shape": "irregular, and nearest to square pyramidal", "bonds_to_the_centre": [{"donor": "carboxyl O of C₂H₃O₂", "B3LYP-D4_lengths_Å": [2.4, 2.486, 2.589, 2.758], "ωB97M-V_bond_orders": [0.33, 0.28, 0.22, 0.15]}, {"donor": "H₂O", "B3LYP-D4_lengths_Å": [2.622], "ωB97M-V_bond_orders": [0.2]}], "ωB97M-V_charges_e": {"Pb": 1.27, "C₂H₃O₂, on average": -0.69, "H₂O": 0.11}, "most_positive_proton": {"on": "O", "ωB97M-V_charge_e": 0.424, "B3LYP-D4_bond_length_Å": 0.971}, "ωB97M-V_levels_eV": {"highest filled": -9.737, "lowest empty": 0.706}, "ωB97M-V_dipole_D": 7.83, "ωB97M-V_SMD_solvation_energy_kJ_per_mol": -120.4, "CCSD_T1_diagnostic": 0.0168, "B3LYP-D4_zero_point_energy_kJ_per_mol": 322.0, "symmetry_number": 0.5, "searched": {"relaxations by the learned potential": 220, "constitutions ranked by DFT": 32, "forms that DFT began to relax": 9}, "other_forms": [{"form": "[Pb(C₂H₃O₂)₂(H₂O)₂]", "spin": "singlet", "shape": "pentagonal pyramidal", "donors": {"carboxyl O of C₂H₃O₂": 4, "H₂O": 2}, "free_energy_above_it_with_no_outer_waters_kJ_per_mol": {"ωB97M-V": 12.4, "PBE0-D3(BJ)": 14.0, "r²SCAN-D4": 11.1, "LC-ωPBE-D3(BJ)": 15.5}}, {"form": "[Pb(C₂H₃O₂)₂]", "spin": "singlet", "shape": "pyramidal, with the ion at the apex", "donors": {"carboxyl O of C₂H₃O₂": 4}, "free_energy_above_it_with_no_outer_waters_kJ_per_mol": {"ωB97M-V": 1.3, "PBE0-D3(BJ)": 0.3, "r²SCAN-D4": 3.7, "LC-ωPBE-D3(BJ)": -1.3}}], "B3LYP-D4_harmonic_wavenumbers_cm⁻¹": "7i 31 50 52 52 58 69 72 83 101 116 132 167 176 196 344 410 467 474 615 617 674 677 951 956 1016 1018 1046 1047 1341 1346 1400 1404 1421 1423 1440 1467 1529 1557 1573 3044 3045 3128 3129 3164 3165 3752 3831", "B3LYP-D4_atoms_Å": "Pb 0.000 0.000 0.000; O 2.450 1.227 0.320; C 2.778 0.209 0.979; C 4.145 0.096 1.611; O 1.960 -0.764 1.155; H 4.033 0.157 2.705; H 4.586 -0.886 1.380; H 4.810 0.899 1.270; O 0.063 -2.282 -0.985; C 0.846 -1.993 -1.948; C 1.200 -3.066 -2.948; O 1.302 -0.820 -2.082; H 2.102 -2.801 -3.513; H 0.359 -3.168 -3.654; H 1.331 -4.033 -2.443; O -0.904 -1.455 1.986; H -1.792 -1.800 1.795; H -0.352 -2.245 2.105", "forms_compared_with_outer_waters": {"about": "Each is from its own search, and as DFT left it. Their free energies are by ωB97M-V and the learned potential's vibrations, and are unsure by about 10 kJ/mol. ", "forms": [{"form": "[Pb(C₂H₃O₂)₂(H₂O)]", "spin": "singlet", "shape": "square pyramidal", "donors": {"carboxyl O of C₂H₃O₂": 4, "H₂O": 1}, "free_energy_kJ_per_mol": 0}, {"form": "[Pb(C₂H₃O₂)₂(H₂O)₂]", "spin": "singlet", "shape": "square pyramidal", "donors": {"carboxyl O of C₂H₃O₂": 3, "H₂O": 2}, "free_energy_kJ_per_mol": 2}, {"form": "[Pb(C₂H₃O₂)₂(H₂O)₂]", "spin": "singlet", "shape": "pentagonal pyramidal", "donors": {"carboxyl O of C₂H₃O₂": 4, "H₂O": 2}, "free_energy_kJ_per_mol": 9}]}, "its_clusters_with_outer_waters": [{"hydrogen_bonds_given_to_the_outer_waters": 2, "hydrogen_bonds_taken_from_them": 5, "ωB97M-V_charge_on_them_e": -0.16, "B3LYP-D4_bonds_to_the_centre_Å": {"carboxyl O of C₂H₃O₂": [2.433, 2.494, 2.677, 2.865], "H₂O": [2.507]}, "ωB97M-V_chemical_potential_less_that_with_no_outer_waters_kJ_per_mol": 0.8}], "the_first_cluster's_B3LYP-D4_atoms_Å": "Pb 0.000 0.000 0.000; O 2.439 1.474 -0.298; C 2.980 0.494 0.269; C 4.478 0.386 0.378; O 2.271 -0.473 0.735; H 4.767 -0.117 1.311; H 4.830 -0.236 -0.462; H 4.951 1.373 0.304; O 0.273 -2.329 -0.851; C 0.951 -2.075 -1.906; C 1.502 -3.216 -2.719; O 1.187 -0.881 -2.232; H 1.651 -2.913 -3.763; H 0.851 -4.097 -2.659; H 2.482 -3.484 -2.293; O -0.564 -1.009 2.225; H -0.902 -1.944 2.209; H 0.280 -1.063 2.743; O -1.315 -3.606 2.347; H -1.143 -4.103 1.513; H -2.208 -3.873 2.665; O 1.228 -4.010 3.487; H 0.287 -3.893 3.228; H 1.614 -4.493 2.716; O 3.112 0.081 -3.914; H 3.389 0.909 -3.457; H 2.402 -0.293 -3.341; O 2.137 -5.222 1.156; H 2.635 -4.425 0.845; H 1.273 -5.173 0.695; O -0.397 -4.754 0.030; H -0.882 -5.269 -0.631; H -0.170 -3.887 -0.402; O 3.531 -2.983 0.525; H 3.069 -2.120 0.567; H 4.145 -2.931 -0.245; O 3.803 2.393 -2.492; H 3.352 3.176 -2.841; H 3.320 2.167 -1.661; O 1.901 -1.334 3.389; H 1.785 -2.317 3.403; H 2.268 -1.120 2.508; O -3.833 -4.336 3.247; H -4.424 -3.571 3.326; H -3.817 -4.721 4.138; O 4.933 -1.953 -3.974; H 4.494 -2.647 -4.513; H 4.294 -1.196 -3.953; O 5.389 -2.955 -1.502; H 5.674 -3.868 -1.658; H 5.195 -2.590 -2.407; O 3.674 -3.962 -5.478; H 3.147 -4.515 -4.879; H 4.293 -4.580 -5.897"}], "run_times": ["a search by a learned potential (OrbMol-v2, with a cheap continuum), with single points by B3LYP-D4 in C-PCM water in PySCF, 3 runs (3 to 20 atoms): 18 to 299 s each on 8 vCPUs (AMD EPYC, Intel Xeon).", "relaxation of the likeliest forms by B3LYP-D4 in C-PCM water, in PySCF, 4 runs (17 to 26 atoms): 137 to 572 s each on 8 vCPUs (AMD EPYC, Intel Xeon).", "a search by a learned potential (OrbMol-v2, with a cheap continuum), with single points and forces by B3LYP-D4 in C-PCM water in PySCF, 2 runs (23 to 26 atoms): 420 to 561 s each on 8 vCPUs (AMD EPYC, Intel Xeon).", "relaxation of the likeliest forms by B3LYP-D4 in C-PCM water, in PySCF, 2 runs (3 to 7 atoms): 17 to 29 s each on 4 vCPUs (AMD EPYC).", "vibrations by B3LYP-D4 in C-PCM water, in PySCF, 2 runs (3 to 7 atoms): 5 to 31 s each on 4 vCPUs (AMD EPYC).", "def2-TZVPD single points in PySCF, in four functionals in SMD water, and in ωB97M-V also in C-PCM and a vacuum, 12 runs (3 to 24 atoms): 11 to 1,020 s each on 4 vCPUs (AMD EPYC, Intel Xeon).", "vibrations by B3LYP-D4 in C-PCM water, in PySCF, 6 runs (14 to 21 atoms): 172 to 611 s each on 16 vCPUs (AMD EPYC, Intel Xeon).", "a search for forms with more bound waters by a learned potential (OrbMol-v2, with a cheap continuum), with single points by B3LYP-D4 in C-PCM water in PySCF, 2 runs (24 to 26 atoms): 90 to 165 s each on 8 vCPUs (AMD EPYC).", "a search of outer waters by a learned potential (OrbMol-v2, with a cheap continuum), 9 runs (43 to 60 atoms): 577 to 1,346 s each on 32 vCPUs (AMD EPYC, Intel Xeon).", "relaxation with outer waters by B3LYP-D4 in C-PCM water, in PySCF, 9 runs (43 to 60 atoms): 378 to 1,472 s each on 16 vCPUs (AMD EPYC, Intel Xeon).", "def2-TZVPD single points in PySCF, in three functionals in SMD water (53 atoms): 661 s on 16 vCPUs (AMD EPYC).", "def2-TZVPD single points in PySCF, in three functionals in SMD water, 5 runs (54 to 60 atoms): 756 to 1,056 s each on 32 vCPUs (AMD EPYC).", "vibrations with outer waters by B3LYP-D4 in C-PCM water, in PySCF, 7 runs (43 to 54 atoms): 1,061 to 2,745 s each on 32 vCPUs (AMD EPYC, Intel Xeon).", "def2-TZVPD single points in PySCF, in three functionals in SMD water, 3 runs (43 atoms): 897 to 1,159 s each on 8 vCPUs (AMD EPYC).", "a search by a learned potential (OrbMol-v2, with a cheap continuum), with single points and forces by B3LYP-D4 in C-PCM water in PySCF (30 atoms): 582 s on 16 vCPUs (AMD EPYC).", "relaxation of the likeliest forms by B3LYP-D4 in C-PCM water, in PySCF (30 atoms): 818 s on 16 vCPUs (AMD EPYC)."]}